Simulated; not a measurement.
{"formula": "Ta2Ru2SbAs", "space_group": "Pm", "property": "electric field gradients and quadrupole couplings", "method": {"name": "r²SCAN", "program": "dft", "known_error": "In our tests on 74 crystals, 83 quadrupole couplings of various elements lay typically 10% from the measured ones, and within 25% four times in five, though small ones can be far off."}, "notes": ["The gradients are for atoms at rest. Vzz is the tensor's principal value of largest size. A coupling is the size of eQVzz/h, for the isotope's tabulated quadrupole moment Q (Stone, IAEA, INDC(NDS)-0833, 2021). A site's number counts its element's sites in the structure's order.", "Spin–orbit coupling is left out, which can move the gradients at and beside Ta and Sb. In our tests it moved some heavy elements' by next to nothing, and Bi's in Bi₂Se₃ by over half."], "caution": "Some of these results are doubtful; see the notes after them.", "structure": {"cell": {"a": 10.475, "b": 4.275, "c": 10.482, "beta": 109.49}, "sites": [["Ta", "1a", 0, 0, 0], ["Ta", "1a", 0.2437, 0, 0.7519], ["Ta", "1a", 0.4946, 0, 0.4895], ["Ta", "1a", 0.7492, 0, 0.247], ["Ta", "1b", 0.1216, 0.5, 0.366], ["Ta", "1b", 0.3695, 0.5, 0.1231], ["Ta", "1b", 0.6265, 0.5, 0.8766], ["Ta", "1b", 0.8697, 0.5, 0.6217], ["Ru", "1a", 0.2438, 0, 0.9994], ["Ru", "1a", 0.4974, 0, 0.7479], ["Ru", "1a", 0.7413, 0, 0.4917], ["Ru", "1a", 0.9991, 0, 0.2436], ["Ru", "1b", 0.1198, 0.5, 0.6276], ["Ru", "1b", 0.3698, 0.5, 0.3651], ["Ru", "1b", 0.6278, 0.5, 0.1274], ["Ru", "1b", 0.8774, 0.5, 0.8773], ["Sb", "1a", 0.4972, 0, 0.9994], ["Sb", "1a", 0.7478, 0, 0.747], ["Sb", "1a", 0.9968, 0, 0.496], ["Sb", "1b", 0.3705, 0.5, 0.6207], ["As", "1a", 0.2466, 0, 0.2459], ["As", "1b", 0.1219, 0.5, 0.8748], ["As", "1b", 0.6211, 0.5, 0.3702], ["As", "1b", 0.8739, 0.5, 0.1229]], "relaxed_in": "r²SCAN", "starting_structure": "a calculated one from the Open Quantum Materials Database"}, "values": {"sites": {"Ta1": {"Vzz_1e21_V_per_m2": -3.21, "asymmetry": 0.23, "isotope": "181Ta", "quadrupole_coupling_size_MHz": 246, "highest_NQR_line_MHz": 52.4}, "Ta2": {"Vzz_1e21_V_per_m2": -3.69, "asymmetry": 0.15, "isotope": "181Ta", "quadrupole_coupling_size_MHz": 283, "highest_NQR_line_MHz": 60.5}, "Ta3": {"Vzz_1e21_V_per_m2": 2.15, "asymmetry": 0.11, "isotope": "181Ta", "quadrupole_coupling_size_MHz": 164, "highest_NQR_line_MHz": 35.2}, "Ta4": {"Vzz_1e21_V_per_m2": -7.28, "asymmetry": 0.1, "isotope": "181Ta", "quadrupole_coupling_size_MHz": 558, "highest_NQR_line_MHz": 120}, "Ta5": {"Vzz_1e21_V_per_m2": 3.6, "asymmetry": 0.03, "isotope": "181Ta", "quadrupole_coupling_size_MHz": 276, "highest_NQR_line_MHz": 59.1}, "Ta6": {"Vzz_1e21_V_per_m2": 3.21, "asymmetry": 0.57, "isotope": "181Ta", "quadrupole_coupling_size_MHz": 246, "highest_NQR_line_MHz": 51.0}, "Ta7": {"Vzz_1e21_V_per_m2": 3.78, "asymmetry": 0.76, "isotope": "181Ta", "quadrupole_coupling_size_MHz": 290, "highest_NQR_line_MHz": 58.3}, "Ta8": {"Vzz_1e21_V_per_m2": 7.18, "asymmetry": 0.01, "isotope": "181Ta", "quadrupole_coupling_size_MHz": 550, "highest_NQR_line_MHz": 118}, "Ru1": {"Vzz_1e21_V_per_m2": -0.78, "asymmetry": 0.7, "isotope": "101Ru", "quadrupole_coupling_size_MHz": 8.67, "highest_NQR_line_MHz": 2.41}, "Ru2": {"Vzz_1e21_V_per_m2": 1.02, "asymmetry": 0.31, "isotope": "101Ru", "quadrupole_coupling_size_MHz": 11.3, "highest_NQR_line_MHz": 3.34}, "Ru3": {"Vzz_1e21_V_per_m2": -0.47, "asymmetry": 0.39, "isotope": "101Ru", "quadrupole_coupling_size_MHz": 5.26, "highest_NQR_line_MHz": 1.54}, "Ru4": {"Vzz_1e21_V_per_m2": -0.67, "asymmetry": 0.58, "isotope": "101Ru", "quadrupole_coupling_size_MHz": 7.41, "highest_NQR_line_MHz": 2.1}, "Ru5": {"Vzz_1e21_V_per_m2": 1.49, "asymmetry": 0.2, "isotope": "101Ru", "quadrupole_coupling_size_MHz": 16.6, "highest_NQR_line_MHz": 4.93}, "Ru6": {"Vzz_1e21_V_per_m2": -0.74, "asymmetry": 0.42, "isotope": "101Ru", "quadrupole_coupling_size_MHz": 8.2, "highest_NQR_line_MHz": 2.38}, "Ru7": {"Vzz_1e21_V_per_m2": 1.39, "asymmetry": 0.5, "isotope": "101Ru", "quadrupole_coupling_size_MHz": 15.4, "highest_NQR_line_MHz": 4.43}, "Ru8": {"Vzz_1e21_V_per_m2": -0.69, "asymmetry": 0.8, "isotope": "101Ru", "quadrupole_coupling_size_MHz": 7.65, "highest_NQR_line_MHz": 2.09}, "Sb1": {"Vzz_1e21_V_per_m2": -0.77, "asymmetry": 0.06, "isotope": "121Sb", "quadrupole_coupling_size_MHz": 10.1, "highest_NQR_line_MHz": 3.03}, "Sb2": {"Vzz_1e21_V_per_m2": 2.01, "asymmetry": 0.85, "isotope": "121Sb", "quadrupole_coupling_size_MHz": 26.4, "highest_NQR_line_MHz": 7.15}, "Sb3": {"Vzz_1e21_V_per_m2": 1.77, "asymmetry": 0.21, "isotope": "121Sb", "quadrupole_coupling_size_MHz": 23.3, "highest_NQR_line_MHz": 6.92}, "Sb4": {"Vzz_1e21_V_per_m2": 2.32, "asymmetry": 0.66, "isotope": "121Sb", "quadrupole_coupling_size_MHz": 30.4, "highest_NQR_line_MHz": 8.52}, "As1": {"Vzz_1e21_V_per_m2": -0.88, "asymmetry": 0.96, "Vzz_axis": "towards a neighbouring Ru", "isotope": "75As", "quadrupole_coupling_size_MHz": 6.61, "highest_NQR_line_MHz": 3.77}, "As2": {"Vzz_1e21_V_per_m2": -1.61, "asymmetry": 0.12, "Vzz_axis": "at 15° to its shortest bond (to Ru)", "isotope": "75As", "quadrupole_coupling_size_MHz": 12.1, "highest_NQR_line_MHz": 6.06}, "As3": {"Vzz_1e21_V_per_m2": 1.51, "asymmetry": 0.91, "Vzz_axis": "at 82° to its shortest bond (to Ru)", "isotope": "75As", "quadrupole_coupling_size_MHz": 11.3, "highest_NQR_line_MHz": 6.39}, "As4": {"Vzz_1e21_V_per_m2": 0.9, "asymmetry": 0.98, "isotope": "75As", "quadrupole_coupling_size_MHz": 6.78, "highest_NQR_line_MHz": 3.9}}}, "ground_state": {"method": "r²SCAN", "program": "dft", "energy_above_hull_meV_per_atom": 19, "magnetic_order": "none"}, "notes_on_the_results": {"notes": ["By Löwdin's projections, As2's p orbital along the axis of Vzz holds 1.24 electrons, and the two across it 1.23 each on average; As3's p orbital along the axis of Vzz holds 1.22 electrons, and the two across it 1.24 each on average; As4's p orbital along the axis of Vzz holds 1.23 electrons, and the two across it 1.24 each on average. These counts move charge from anions to cations, so they compare only between sites with like neighbours, and to about 0.03 electron. In our tests an imbalance of under 0.2 electron followed the gradient poorly.", "Where the asymmetry is near 1, Vzz's sign and axis say little.", "The remaining notes are on the crystal's structure and ground state.", "Without spin–orbit coupling, a narrow gap in r²SCAN of a compound of Sb, Te, Hg or Tl can be too wide as well as too narrow."]}, "run_times": {"this_property": ["r²SCAN single point with electric field gradients (24 atoms, 84 k-points): 18 s on 16 vCPUs (AMD EPYC).", "r²SCAN single point (24 atoms, 84 k-points): 71 s on 16 vCPUs (Intel Xeon).", "Together these used 24 vCPU-minutes."]}}